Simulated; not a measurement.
{"formula": "CdSbAsO6", "space_group": "P-31c", "property": "orbital make-up of the electronic states", "method": {"name": "r²SCAN, with Löwdin's projections of the states", "program": "our DFT code", "known_error": "In our tests on 61 crystals, our DFT code and VASP agreed within 0.05 eV on a centre and 1 point on a share nine times in ten, but another choice of orbitals often changes a share by 10 to 60% of itself, and typically moves a centre by 0.1 eV, or by 0.3 for an early metal's d and 0.7 for a metal's p."}, "notes": ["Our DFT code projects the states on free atoms' orbitals, made orthogonal by Löwdin's method, and our own script averages over energy, so counts and shares are approximate.", "A shell's centre is the mean energy of the middle 80% of its filled states, over all its element's atoms, and its marks are the means around their 10% and 90% points. Its count includes its share of the bonds, so a formally empty shell has one too.", "What a shell has below the lowest energy that is counted, as in the 2s bands of N, O and F, is left out, so its count can be short.", "In our tests against measurement (in arXiv:1505.05245 and arXiv:2007.11150), r²SCAN put the d states of Zn and Cd 1.6 to 3.2 eV too high.", "Energies are from the valence-band top, and states are counted down to −12 eV, or −17 for Cd 4d, Sb 5s and As 4s. A shell may have gaps between its marks, so its centre is a mean and needn't be a level. Weight in a distant band can pull a mark far out, and the centre too.", "The shares of the highest filled and the lowest empty state are means over any states that are degenerate with them. Those within 0.3 eV can differ, since a flatter band nearby can outweigh that state.", "These states are calculated without spin–orbit coupling, which would split Sb 5p.", "The remaining notes are on the crystal's structure and ground state.", "The gap in r²SCAN is typically 20 to 30% too narrow, by our tests."], "caution": "Some of these results are doubtful; see the notes after them.", "values": {"filled_shells": {"Cd 4d": {"electrons_per_atom": 9.9, "centre_eV": -5.56, "lower_mark_eV": -6.3, "upper_mark_eV": -3.8}, "Sb 5s": {"electrons_per_atom": 0.7, "centre_eV": -7.77, "lower_mark_eV": -9.9, "upper_mark_eV": -5.7}, "Sb 5p": {"electrons_per_atom": 1.1, "centre_eV": -4.29, "lower_mark_eV": -6.2, "upper_mark_eV": -2.2}, "As 4s": {"electrons_per_atom": 0.7, "centre_eV": -9.22, "lower_mark_eV": -10.0, "upper_mark_eV": -6.9}, "As 4p": {"electrons_per_atom": 1.1, "centre_eV": -4.99, "lower_mark_eV": -6.3, "upper_mark_eV": -3.2}, "O 2p": {"electrons_per_atom": 5.0, "centre_eV": -2.28, "lower_mark_eV": -6.2, "upper_mark_eV": -0.3}}, "shares_within_0.3_eV_of_the_valence_band_top_percent": {"O 2p": 95, "Cd 4d": 3, "the rest": 2}, "shares_within_0.3_eV_of_the_conduction_band_bottom_percent": {"Sb 5s": 16, "O 2p": 14, "As 4s": 14, "the rest": 56}, "shares_of_the_highest_filled_state_percent": {"O 2p": 94, "Cd 4d": 4, "the rest": 2}, "shares_of_the_lowest_empty_state_percent": {"Sb 5s": 16, "As 4s": 14, "O 2p": 10, "the rest": 60}}, "structure": {"cell": {"a": 5.063, "c": 9.687}, "sites": [["Cd", "2b", 0, 0, 0], ["Sb", "2c", "1/3", "2/3", 0.25], ["As", "2d", "2/3", "1/3", 0.25], ["O", "12i", 0.0211, 0.3813, 0.6418]], "relaxed_in": "r²SCAN", "starting_structure": "a calculated one from the Alexandria database"}, "ground_state": {"method": "r²SCAN", "program": "our DFT code", "energy_above_hull_meV_per_atom": 14, "magnetic_order": "none"}, "notes_on_the_results": {"notes": ["The rest of the states lies in shells that aren't named, such as most elements' outer s, or in no orbital, as between the atoms. At the conduction-band bottom it is so large that the named shells are a poor description. Most metals' empty p shells aren't projected on, so their neighbours' counts and shares take in part of that weight."]}, "run_times": {"this_property": ["Our DFT code, r²SCAN single point with density of states (18 atoms, 108 k-points, 1,014-point k-mesh for the density of states): 21 s on 16 vCPUs (Intel Xeon)."]}}